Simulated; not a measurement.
{"formula": "C16H13NO5S2Se", "space_group": "P2_1", "property": "orbital make-up of the electronic states", "method": {"name": "r²SCAN+rVV10, with Löwdin's projections of the states", "program": "our DFT code", "known_error": "In our tests on 61 crystals, our DFT code and VASP agreed within 0.05 eV on a centre and 1 point on a share nine times in ten, but another choice of orbitals often changes a share by 10 to 60% of itself, and typically moves a centre by 0.1 eV, or by 0.3 for an early metal's d and 0.7 for a metal's p."}, "notes": ["Our DFT code projects the states on free atoms' orbitals, made orthogonal by Löwdin's method, and our own script averages over energy, so counts and shares are approximate.", "A shell's centre is the mean energy of the middle 80% of its filled states, over all its element's atoms, and its marks are the means around their 10% and 90% points. Its count includes its share of the bonds, so a formally empty shell has one too.", "Energies are from the valence-band top, and states are counted down to −12 eV. A shell may have gaps between its marks, so its centre is a mean and needn't be a level. Weight in a distant band can pull a mark far out, and the centre too.", "The shares of the highest filled and the lowest empty state are means over any states that are degenerate with them. Those within 0.3 eV can differ, since a flatter band nearby can outweigh that state.", "The rest of the states lies in shells that aren't named, such as most elements' outer s, or in no orbital, as between the atoms.", "These states are calculated without spin–orbit coupling, which would split Se 4p.", "The remaining notes are on the crystal's structure and ground state.", "In a crystal of molecules, the gap in r²SCAN+rVV10 was typically 35 to 45% narrower than by G₀W₀ in our tests."], "caution": "Some of these results are doubtful; see the notes after them.", "values": {"filled_shells": {"C 2p": {"electrons_per_atom": 2.8, "centre_eV": -4.87, "lower_mark_eV": -9.5, "upper_mark_eV": -1.0}, "H 1s": {"electrons_per_atom": 0.7, "centre_eV": -5.84, "lower_mark_eV": -9.9, "upper_mark_eV": -3.0}, "O 2p": {"electrons_per_atom": 4.7, "centre_eV": -3.49, "lower_mark_eV": -7.6, "upper_mark_eV": -0.8}, "N 2p": {"electrons_per_atom": 3.1, "centre_eV": -7.21, "lower_mark_eV": -11.1, "upper_mark_eV": -2.3}, "Se 4p": {"electrons_per_atom": 3.5, "centre_eV": -3.43, "lower_mark_eV": -7.1, "upper_mark_eV": -0.5}, "S 3p": {"electrons_per_atom": 2.5, "centre_eV": -4.7, "lower_mark_eV": -8.5, "upper_mark_eV": -1.2}}, "shares_within_0.3_eV_of_the_valence_band_top_percent": {"C 2p": 63, "O 2p": 16, "Se 4p": 9, "S 3p": 8, "H 1s": 2, "the rest": 2}, "shares_within_0.3_eV_of_the_conduction_band_bottom_percent": {"C 2p": 57, "Se 4p": 16, "S 3p": 12, "N 2p": 9, "the rest": 5}, "shares_of_the_highest_filled_state_percent": {"C 2p": 58, "O 2p": 16, "S 3p": 14, "Se 4p": 9, "H 1s": 1, "the rest": 1}, "shares_of_the_lowest_empty_state_percent": {"C 2p": 57, "Se 4p": 17, "S 3p": 12, "N 2p": 8, "the rest": 5}}, "structure": {"cell": {"a": 4.518, "b": 18.282, "c": 9.379, "beta": 94.14}, "sites": [["C", "2a", 0.0143, 0, 0.4852], ["C", "2a", 0.0885, 0.891, 0.345], ["C", "2a", 0.1276, 0.4123, 0.7592], ["C", "2a", 0.1348, 0.2599, 0.4125], ["C", "2a", 0.1593, 0.9344, 0.465], ["C", "2a", 0.1823, 0.0427, 0.9785], ["C", "2a", 0.2023, 0.5218, 0.6192], ["C", "2a", 0.2714, 0.4787, 0.7411], ["C", "2a", 0.3024, 0.3797, 0.2546], ["C", "2a", 0.3714, 0.3087, 0.2145], ["C", "2a", 0.3895, 0.4385, 0.1733], ["C", "2a", 0.3787, 0.9924, 0.0316], ["C", "2a", 0.393, 0.8557, 0.9887], ["C", "2a", 0.4208, 0.0778, 0.2172], ["C", "2a", 0.4645, 0.9274, 0.9509], ["C", "2a", 0.4717, 0.797, 0.9067], ["H", "2a", 0.0812, 0.7845, 0.6179], ["H", "2a", 0.0666, 0.0343, 0.5776], ["H", "2a", 0.0629, 0.0411, 0.875], ["H", "2a", 0.1053, 0.2063, 0.4598], ["H", "2a", 0.2343, 0.2292, 0.7657], ["H", "2a", 0.1812, 0.3779, 0.8509], ["H", "2a", 0.2033, 0.8396, 0.3325], ["H", "2a", 0.1822, 0.3901, 0.348], ["H", "2a", 0.2608, 0.2942, 0.4903], ["H", "2a", 0.2758, 0.8452, 0.0832], ["H", "2a", 0.3295, 0.9166, 0.5447], ["H", "2a", 0.3436, 0.4939, 0.2068], ["H", "2a", 0.4158, 0.7418, 0.9378], ["O", "2a", 0.044, 0.2381, 0.8129], ["O", "2a", 0.0906, 0.6341, 0.3416], ["O", "2a", 0.3001, 0.6471, 0.1102], ["O", "2a", 0.2971, 0.2485, 0.2887], ["O", "2a", 0.4514, 0.7303, 0.3025], ["N", "2a", 0.4907, 0.5123, 0.8328], ["Se", "2a", 0.1399, 0.1237, 0.0948], ["S", "2a", 0.2129, 0.6833, 0.2392], ["S", "2a", 0.4075, 0.6027, 0.622]], "relaxed_in": "r²SCAN+rVV10", "starting_structure": "a measured one from the Crystallography Open Database"}, "ground_state": {"method": "r²SCAN+rVV10", "program": "our DFT code", "energy_above_hull_meV_per_atom": 249, "magnetic_order": "none"}, "notes_on_the_results": {"notes": ["What a shell has below the lowest energy that is counted, as in the 2s bands of N, O and F, is left out, so its count can be short. That limit may run through a band here, so the marks and centres of N 2p may depend on it."]}, "run_times": {"this_property": ["Our DFT code, r²SCAN+rVV10 single point with density of states (76 atoms, 54 k-points, 216-point k-mesh for the density of states): 12 min on 16 vCPUs (Intel Xeon)."]}}